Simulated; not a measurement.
{"formula": "ScHfTi", "space_group": "Cmcm", "property": "electric field gradients and quadrupole couplings", "method": {"name": "r²SCAN", "program": "dft", "known_error": "In our tests on 74 crystals, 83 quadrupole couplings of various elements lay typically 10% from the measured ones, and within 25% four times in five, though small ones can be far off."}, "notes": ["The gradients are for atoms at rest. Vzz is the tensor's principal value of largest size. A coupling is the size of eQVzz/h, for the isotope's tabulated quadrupole moment Q (Stone, IAEA, INDC(NDS)-0833, 2021).", "Spin–orbit coupling is left out, which can move the gradients at and beside Hf. In our tests it moved some heavy elements' by next to nothing, and Bi's in Bi₂Se₃ by over half."], "caution": "Some of these results are doubtful; see the notes after them.", "structure": {"cell": {"a": 3.143, "b": 16.514, "c": 4.897}, "sites": [["Sc", "4c", 0, 0.2164, 0.25], ["Hf", "4c", 0, 0.8983, 0.25], ["Ti", "4c", 0, 0.5515, 0.25]], "relaxed_in": "r²SCAN", "starting_structure": "a calculated one from the Alexandria database"}, "values": {"sites": {"Sc": {"Vzz_1e21_V_per_m2": -3.38, "asymmetry": 0.94, "Vzz_axis": "along b", "isotope": "45Sc", "quadrupole_coupling_size_MHz": 18.0, "highest_NQR_line_MHz": 3.49}, "Hf": {"Vzz_1e21_V_per_m2": -9.9, "asymmetry": 0.88, "isotope": "177Hf", "quadrupole_coupling_size_MHz": 807, "highest_NQR_line_MHz": 158}, "Ti": {"Vzz_1e21_V_per_m2": 0.99, "asymmetry": 0.41, "isotope": "49Ti", "quadrupole_coupling_size_MHz": 5.94, "highest_NQR_line_MHz": 1.25}}}, "ground_state": {"method": "r²SCAN", "program": "dft", "energy_above_hull_meV_per_atom": 52, "magnetic_order": "none"}, "notes_on_the_results": {"notes": ["At Hf and Ti, a coarser mesh of k-points may change the gradient by up to a quarter, or by 0.04 × 10²¹ V/m² where it is small.", "Where the asymmetry is near 1, Vzz's sign and axis say little."]}, "run_times": {"this_property": ["r²SCAN single point with electric field gradients (6 atoms, 3,240 k-points): 28 s on 16 vCPUs (AMD EPYC).", "r²SCAN single point with electric field gradients (6 atoms, 1,440 k-points): 40 s on 4 vCPUs (AMD EPYC).", "Together these used 10 vCPU-minutes."]}}